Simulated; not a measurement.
{"pair": "K–Xe", "atomic_numbers": [19, 54], "series": ["Short-range repulsion between K and another atom", "Short-range repulsion between Xe and another atom"], "about": "The energy of two neutral atoms as they're pushed together, over that of the separate atoms in the same method. It sets how an ion scatters and slows in plasma etching, sputtering and implantation. Each value is that of the lowest electronic state found with the nuclei at rest. A real collision can be too fast to stay in that state, and can eject electrons, and in a solid the neighbours change the last few eV.", "method": "All-electron calculations in PySCF, spin-unrestricted, with scalar relativity (spin-free X2C), Gaussian nuclei, density fitting and no spin–orbit coupling. The basis is Dyall's uncontracted all-electron triple-zeta one, to which we added even-tempered diffuse functions, and d and f functions in its gaps. It has no counterpoise correction. Of the functionals, r²SCAN is the main one, and only ωB97M-V has a term for dispersion.", "search": "At each distance r²SCAN searched the spins and the numbers of filled σ, π, δ and φ orbitals, in the like double-zeta basis, with real orbitals and the symmetry C2v. It moved one electron at a time, tried the neighbouring distances' configurations and orbitals, and tried opposite spins on the two atoms. The other methods ranked up to twelve of its configurations within 2 eV of its lowest, in that basis. Its own lowest few and each of theirs were then run in the triple-zeta basis, where each method gives its lowest. They all start from r²SCAN's orbitals, so they can miss a state that it puts higher or lacks, as where Hartree–Fock would part the two spins further, or slide into another of the same symmetry. No solution's stability was tested, so one may be a saddle point, and too high. For each free atom, up to eight within 2 eV were run in every method. A d-block atom was also run from every high-spin filling of its s and d orbitals, and of their hybrids. Under about 100 eV, Hartree–Fock then made a like search of its own for the pair, and gives the lower of its two results. MP2 and CCSD(T) weren't run on that search's states.", "correlated_methods": "CCSD(T) is unrestricted MP2 in the triple-zeta basis, plus the difference between CCSD(T) and MP2 in the double-zeta one, without its highest empty orbitals. For the pair it's the lowest over the configurations that are lowest in r²SCAN, ωB97M-V or MP2. A run with an amplitude over 0.6 has broken down, and isn't counted, for the pair or for an atom. CCSD(T) also needs the same Hartree–Fock determinant in both bases. So under 100 eV it isn't given where a jump in the difference between their MP2 correlation energies suggests otherwise, as at about 0.2% of points. MP2 and CCSD(T) correlate the outer 27 of the 73 electrons, and are given only at distances where a gap still lies between those and the rest. In MP2 tests of four heavy pairs that freeze shallow shells, that raised the repulsion by up to 4% at 20 to 110 eV, and by up to 16% at a few eV.", "formulas": "ZBL, Kr–C and Molière aren't calculations of this pair. They're the general screened Coulomb formulas that simulators of sputtering and implantation use, with the last two on Firsov's screening length, as in SDTrimSP's manual (Mutzke et al., report IPP 2019-02).", "numerical_checks": "A sample of 89 pairs was searched again, about twice as widely. Atoms with open d shells are the hardest to search, and there is one such atom in 39 of those pairs, and two in 14. Of the sample's 1845 distances, the second search was over 0.05 eV lower at 5 (at worst by 0.08 eV, for Mg–La at 2.2 Å, or 4% of its energy of 2.11 eV), and the first at 4 (at worst by 0.12 eV, for Br–Zr at 2 Å, or 7.1% of its energy of -1.67 eV). At 24 test geometries of 12 pairs, a much finer grid, exact integrals on the same density, and dropping fewer nearly dependent functions each moved r²SCAN's repulsion by at most 0.004 eV, and at most 0.7%.", "lab_check": "This sort of pair hasn't been checked against measurements, which we have only for pairs of noble gases. Pairs of noble gases missed our check against 26 curves of 14 pairs, which were fitted to the scattering of fast beams between 1954 and 1974, and mostly come from one review (Leonas, Sov. Phys. Usp. 15, 266 (1973)). At the middles of those curves, from 0.4 to 78 eV, r²SCAN's closest approach is off by a mean 5.4% (the mark was 5%, the signed mean is +3.7% and the worst 13%), CCSD(T)'s by 5.4% and the ZBL formula's by 9.7%. In its changes between pairs, of a mean 0.61 Å, r²SCAN is off by 21% (the mark was a third), with the right sign in 219 of the 222 over 0.1 Å.", "free_atoms_in_r²SCAN": {"K": {"spin": 1, "highest_filled_level_eV": -2.59}, "Xe": {"spin": 0, "highest_filled_level_eV": -8.59}}, "energies_eV": [{"distance_Å": 0.25, "r²SCAN": 10513.1, "LDA": 10486.5, "PBE0": 10508.4, "ωB97M-V": 10514.5, "Hartree–Fock": 10533.7, "ZBL": 10547.8, "Kr–C": 10209.2, "Molière": 10257.8}, {"distance_Å": 0.3, "r²SCAN": 6869.4, "LDA": 6849.3, "PBE0": 6865.9, "ωB97M-V": 6870.8, "Hartree–Fock": 6884.3, "ZBL": 6824.7, "Kr–C": 6635.6, "Molière": 6917.1}, {"distance_Å": 0.35, "r²SCAN": 4637.3, "LDA": 4620.3, "PBE0": 4634.6, "ωB97M-V": 4638.5, "Hartree–Fock": 4649.8, "ZBL": 4610.2, "Kr–C": 4492.4, "Molière": 4880.4}, {"distance_Å": 0.4, "r²SCAN": 3264.1, "LDA": 3249.0, "PBE0": 3262.2, "ωB97M-V": 3265.6, "Hartree–Fock": 3277.3, "MP2": 3272.3, "CCSD(T)": 3272.7, "ZBL": 3221.0, "Kr–C": 3137.8, "Molière": 3554.4}, {"distance_Å": 0.45, "r²SCAN": 2382.5, "LDA": 2368.9, "PBE0": 2381.1, "ωB97M-V": 2384.2, "Hartree–Fock": 2396.6, "MP2": 2390.7, "CCSD(T)": 2391.3, "ZBL": 2312.0, "Kr–C": 2247.4, "Molière": 2648.3}, {"distance_Å": 0.5, "r²SCAN": 1790.2, "LDA": 1778.2, "PBE0": 1789.2, "ωB97M-V": 1791.8, "Hartree–Fock": 1803.8, "MP2": 1798.1, "CCSD(T)": 1798.6, "ZBL": 1696.7, "Kr–C": 1643.4, "Molière": 2006.7}, {"distance_Å": 0.6, "r²SCAN": 1034.1, "LDA": 1024.7, "PBE0": 1033.4, "ωB97M-V": 1035.6, "Hartree–Fock": 1045.8, "MP2": 1040.2, "CCSD(T)": 1040.8, "ZBL": 962.4, "Kr–C": 924.2, "Molière": 1193.7}, {"distance_Å": 0.7, "r²SCAN": 626.6, "LDA": 619.6, "PBE0": 626.4, "ωB97M-V": 628.1, "Hartree–Fock": 636.8, "MP2": 631.2, "CCSD(T)": 631.8, "ZBL": 575.3, "Kr–C": 547.5, "Molière": 733.6}, {"distance_Å": 0.8, "r²SCAN": 407.9, "LDA": 402.4, "PBE0": 407.9, "ωB97M-V": 409.4, "Hartree–Fock": 416.7, "MP2": 411.1, "CCSD(T)": 411.8, "ZBL": 357.4, "Kr–C": 337.2, "Molière": 461.0}, {"distance_Å": 0.9, "r²SCAN": 277.8, "LDA": 273.2, "PBE0": 277.8, "ωB97M-V": 279.1, "Hartree–Fock": 286.0, "MP2": 280.3, "CCSD(T)": 281.0, "ZBL": 228.9, "Kr–C": 213.9, "Molière": 294.4}, {"distance_Å": 1.0, "r²SCAN": 194.9, "LDA": 190.7, "PBE0": 194.8, "ωB97M-V": 195.9, "Hartree–Fock": 202.2, "MP2": 196.7, "CCSD(T)": 197.4, "ZBL": 150.2, "Kr–C": 138.7, "Molière": 190.4}, {"distance_Å": 1.1, "r²SCAN": 137.6, "LDA": 134.2, "PBE0": 137.6, "ωB97M-V": 138.9, "Hartree–Fock": 143.6, "MP2": 139.2, "CCSD(T)": 139.7, "ZBL": 100.7, "Kr–C": 91.48, "Molière": 124.4}, {"distance_Å": 1.2, "r²SCAN": 97.28, "LDA": 94.34, "PBE0": 97.29, "ωB97M-V": 98.47, "Hartree–Fock": 102.8, "MP2": 98.63, "CCSD(T)": 99.16, "ZBL": 68.77, "Kr–C": 61.13, "Molière": 81.99}, {"distance_Å": 1.3, "r²SCAN": 70.0, "LDA": 67.24, "PBE0": 69.91, "ωB97M-V": 70.67, "Hartree–Fock": 74.82, "MP2": 70.8, "CCSD(T)": 71.21, "ZBL": 47.77, "Kr–C": 41.27, "Molière": 54.4}, {"distance_Å": 1.4, "r²SCAN": 51.51, "LDA": 49.11, "PBE0": 51.45, "ωB97M-V": 52.1, "Hartree–Fock": 55.68, "MP2": 52.19, "CCSD(T)": 52.52, "ZBL": 33.7, "Kr–C": 28.09, "Molière": 36.31}, {"distance_Å": 1.5, "r²SCAN": 38.18, "LDA": 35.98, "PBE0": 38.0, "ωB97M-V": 38.53, "Hartree–Fock": 41.74, "MP2": 38.59, "CCSD(T)": 38.94, "ZBL": 24.11, "Kr–C": 19.24, "Molière": 24.36}, {"distance_Å": 1.6, "r²SCAN": 28.45, "LDA": 26.57, "PBE0": 28.31, "ωB97M-V": 28.8, "Hartree–Fock": 31.53, "MP2": 28.86, "CCSD(T)": 29.18, "ZBL": 17.48, "Kr–C": 13.26, "Molière": 16.42}, {"distance_Å": 1.8, "r²SCAN": 15.85, "LDA": 14.46, "PBE0": 15.75, "ωB97M-V": 16.13, "Hartree–Fock": 17.97, "MP2": 16.12, "CCSD(T)": 16.36, "ZBL": 9.51, "Kr–C": 6.375, "Molière": 7.54}, {"distance_Å": 2.0, "r²SCAN": 8.777, "LDA": 7.756, "PBE0": 8.695, "ωB97M-V": 8.936, "Hartree–Fock": 10.17, "MP2": 8.886, "CCSD(T)": 9.061, "ZBL": 5.381, "Kr–C": 3.108, "Molière": 3.506}, {"distance_Å": 2.2, "r²SCAN": 4.797, "LDA": 4.061, "PBE0": 4.744, "ωB97M-V": 4.88, "Hartree–Fock": 5.7, "MP2": 4.814, "CCSD(T)": 4.938, "ZBL": 3.143, "Kr–C": 1.532, "Molière": 1.647}, {"distance_Å": 2.4, "r²SCAN": 2.587, "LDA": 2.064, "PBE0": 2.561, "ωB97M-V": 2.632, "Hartree–Fock": 3.183, "MP2": 2.57, "CCSD(T)": 2.654, "ZBL": 1.881, "Kr–C": 0.761, "Molière": 0.78}, {"distance_Å": 2.6, "r²SCAN": 1.381, "LDA": 1.012, "PBE0": 1.376, "ωB97M-V": 1.41, "Hartree–Fock": 1.786, "MP2": 1.359, "CCSD(T)": 1.414, "ZBL": 1.148, "Kr–C": 0.381, "Molière": 0.372}, {"distance_Å": 2.8, "r²SCAN": 0.735, "LDA": 0.472, "PBE0": 0.743, "ωB97M-V": 0.757, "Hartree–Fock": 1.021, "MP2": 0.719, "CCSD(T)": 0.753, "ZBL": 0.711, "Kr–C": 0.192, "Molière": 0.179}, {"distance_Å": 3.0, "r²SCAN": 0.394, "LDA": 0.201, "PBE0": 0.409, "ωB97M-V": 0.414, "Hartree–Fock": 0.606, "MP2": 0.387, "CCSD(T)": 0.407, "ZBL": 0.445, "Kr–C": 0.097, "Molière": 0.086}, {"distance_Å": 3.25, "r²SCAN": 0.186, "LDA": 0.048, "PBE0": 0.202, "ωB97M-V": 0.205, "Hartree–Fock": 0.342, "MP2": 0.189, "CCSD(T)": 0.198, "ZBL": 0.251, "Kr–C": 0.042, "Molière": 0.035}, {"distance_Å": 3.5, "r²SCAN": 0.093, "LDA": -0.013, "PBE0": 0.106, "ωB97M-V": 0.111, "Hartree–Fock": 0.214, "MP2": 0.1, "CCSD(T)": 0.103, "ZBL": 0.143, "Kr–C": 0.018, "Molière": 0.014}, {"distance_Å": 3.75, "r²SCAN": 0.049, "LDA": -0.037, "PBE0": 0.058, "ωB97M-V": 0.067, "Hartree–Fock": 0.146, "MP2": 0.056, "CCSD(T)": 0.056, "ZBL": 0.082, "Kr–C": 0.008, "Molière": 0.006}], "closest_approach": {"about": "The turning point of a head-on collision with that energy in the centre-of-mass frame, by interpolating each method's energies.", "values": [{"energy_eV": 1, "distance_Å": {"r²SCAN": 2.702, "LDA": 2.603, "PBE0": 2.703, "ωB97M-V": 2.71, "Hartree–Fock": 2.808, "MP2": 2.696, "CCSD(T)": 2.71, "ZBL": 2.657, "Kr–C": 2.322, "Molière": 2.333}, "formulas'_errors_in_%_of_r²SCAN's_distance": {"ZBL": -1.7, "Kr–C": -14.1, "Molière": -13.6}, "of_the_methods_but_Hartree–Fock": {"spread_in_%_of_r²SCAN's_distance": 4.0, "against_ZBL": "they disagree on the sign"}}, {"energy_eV": 3, "distance_Å": {"r²SCAN": 2.352, "LDA": 2.291, "PBE0": 2.349, "ωB97M-V": 2.358, "Hartree–Fock": 2.42, "MP2": 2.351, "CCSD(T)": 2.361, "ZBL": 2.218, "Kr–C": 2.01, "Molière": 2.041}, "formulas'_errors_in_%_of_r²SCAN's_distance": {"ZBL": -5.7, "Kr–C": -14.6, "Molière": -13.2}, "of_the_methods_but_Hartree–Fock": {"spread_in_%_of_r²SCAN's_distance": 3.0, "against_ZBL": "all stop the atoms farther apart"}}, {"energy_eV": 10, "distance_Å": {"r²SCAN": 1.956, "LDA": 1.919, "PBE0": 1.953, "ωB97M-V": 1.962, "Hartree–Fock": 2.006, "MP2": 1.961, "CCSD(T)": 1.967, "ZBL": 1.783, "Kr–C": 1.677, "Molière": 1.727}, "formulas'_errors_in_%_of_r²SCAN's_distance": {"ZBL": -8.9, "Kr–C": -14.3, "Molière": -11.7}, "of_the_methods_but_Hartree–Fock": {"spread_in_%_of_r²SCAN's_distance": 2.4, "against_ZBL": "all stop the atoms farther apart"}}, {"energy_eV": 30, "distance_Å": {"r²SCAN": 1.582, "LDA": 1.56, "PBE0": 1.58, "ωB97M-V": 1.586, "Hartree–Fock": 1.618, "MP2": 1.587, "CCSD(T)": 1.59, "ZBL": 1.434, "Kr–C": 1.383, "Molière": 1.448}, "formulas'_errors_in_%_of_r²SCAN's_distance": {"ZBL": -9.3, "Kr–C": -12.6, "Molière": -8.5}, "of_the_methods_but_Hartree–Fock": {"spread_in_%_of_r²SCAN's_distance": 1.9, "against_ZBL": "all stop the atoms farther apart"}}, {"energy_eV": 100, "distance_Å": {"r²SCAN": 1.192, "LDA": 1.183, "PBE0": 1.192, "ωB97M-V": 1.195, "Hartree–Fock": 1.208, "MP2": 1.196, "CCSD(T)": 1.197, "ZBL": 1.102, "Kr–C": 1.078, "Molière": 1.152}, "formulas'_errors_in_%_of_r²SCAN's_distance": {"ZBL": -7.6, "Kr–C": -9.5, "Molière": -3.3}, "of_the_methods_but_Hartree–Fock": {"spread_in_%_of_r²SCAN's_distance": 1.2, "against_ZBL": "all stop the atoms farther apart"}}, {"energy_eV": 300, "distance_Å": {"r²SCAN": 0.879, "LDA": 0.875, "PBE0": 0.879, "ωB97M-V": 0.88, "Hartree–Fock": 0.887, "MP2": 0.882, "CCSD(T)": 0.882, "ZBL": 0.839, "Kr–C": 0.825, "Molière": 0.896}, "formulas'_errors_in_%_of_r²SCAN's_distance": {"ZBL": -4.6, "Kr–C": -6.2, "Molière": 1.9}, "of_the_methods_but_Hartree–Fock": {"spread_in_%_of_r²SCAN's_distance": 0.8, "against_ZBL": "all stop the atoms farther apart"}}, {"energy_eV": 1000, "distance_Å": {"r²SCAN": 0.606, "LDA": 0.605, "PBE0": 0.606, "ωB97M-V": 0.607, "Hartree–Fock": 0.609, "MP2": 0.608, "CCSD(T)": 0.608, "ZBL": 0.593, "Kr–C": 0.586, "Molière": 0.636}, "formulas'_errors_in_%_of_r²SCAN's_distance": {"ZBL": -2.2, "Kr–C": -3.4, "Molière": 4.8}, "of_the_methods_but_Hartree–Fock": {"spread_in_%_of_r²SCAN's_distance": 0.5, "against_ZBL": "all stop the atoms farther apart"}}, {"energy_eV": 3000, "distance_Å": {"r²SCAN": 0.4129, "LDA": 0.4121, "PBE0": 0.4128, "ωB97M-V": 0.413, "Hartree–Fock": 0.4136, "MP2": 0.4133, "CCSD(T)": 0.4134, "ZBL": 0.4104, "Kr–C": 0.4065, "Molière": 0.4284}, "formulas'_errors_in_%_of_r²SCAN's_distance": {"ZBL": -0.6, "Kr–C": -1.5, "Molière": 3.8}, "of_the_methods_but_Hartree–Fock": {"spread_in_%_of_r²SCAN's_distance": 0.3, "against_ZBL": "all stop the atoms farther apart"}}]}, "momentum_transfer_cross_section": {"about": "The classical scattering integral of 1 − cos θ over the impact area, at that energy in the centre-of-mass frame, by our own quadrature. A calculated curve counts only where it's positive, so the pair's attraction is left out. The nuclear stopping is the energy that the moving atom loses to one at rest, integrated over the impact area, and so is that area times half its loss in a head-on collision. It's for the elements' mean masses, and leaves out electronic stopping.", "values": [{"energy_eV": 100, "area_Å²": {"r²SCAN": 5.35, "LDA": 5.25, "PBE0": 5.34, "ωB97M-V": 5.38, "Hartree–Fock": 5.54, "MP2": 5.38, "CCSD(T)": 5.4, "ZBL": 4.48, "Kr–C": 4.27, "Molière": 4.8}, "formulas'_errors_in_%_of_r²SCAN's_area": {"ZBL": -16.3, "Kr–C": -20.3, "Molière": -10.3}, "nuclear_stopping": {"K on Xe": {"energy_in_the_laboratory_eV": 130, "eV_Å²": {"r²SCAN": 245.0, "ZBL": 205.0}}, "Xe on K": {"energy_in_the_laboratory_eV": 436, "eV_Å²": {"r²SCAN": 824.0, "ZBL": 690.0}}}}, {"energy_eV": 300, "area_Å²": {"r²SCAN": 3.04, "LDA": 3.0, "PBE0": 3.04, "ωB97M-V": 3.05, "Hartree–Fock": 3.1, "MP2": 3.06, "CCSD(T)": 3.06, "ZBL": 2.67, "Kr–C": 2.58, "Molière": 3.01}, "formulas'_errors_in_%_of_r²SCAN's_area": {"ZBL": -12.3, "Kr–C": -15.1, "Molière": -1.0}, "nuclear_stopping": {"K on Xe": {"energy_in_the_laboratory_eV": 389, "eV_Å²": {"r²SCAN": 418.0, "ZBL": 367.0}}, "Xe on K": {"energy_in_the_laboratory_eV": 1307, "eV_Å²": {"r²SCAN": 1400.0, "ZBL": 1230.0}}}}, {"energy_eV": 1000, "area_Å²": {"r²SCAN": 1.47, "LDA": 1.46, "PBE0": 1.47, "ωB97M-V": 1.47, "Hartree–Fock": 1.48, "MP2": 1.48, "CCSD(T)": 1.48, "ZBL": 1.39, "Kr–C": 1.35, "Molière": 1.61}, "formulas'_errors_in_%_of_r²SCAN's_area": {"ZBL": -5.5, "Kr–C": -8.0, "Molière": 9.2}, "nuclear_stopping": {"K on Xe": {"energy_in_the_laboratory_eV": 1298, "eV_Å²": {"r²SCAN": 674.0, "ZBL": 637.0}}, "Xe on K": {"energy_in_the_laboratory_eV": 4358, "eV_Å²": {"r²SCAN": 2260.0, "ZBL": 2140.0}}}}, {"energy_eV": 3000, "area_Å²": {"r²SCAN": 0.717, "LDA": 0.714, "PBE0": 0.717, "ωB97M-V": 0.718, "Hartree–Fock": 0.721, "MP2": 0.719, "CCSD(T)": 0.72, "ZBL": 0.696, "Kr–C": 0.682, "Molière": 0.785}, "formulas'_errors_in_%_of_r²SCAN's_area": {"ZBL": -2.9, "Kr–C": -4.9, "Molière": 9.5}, "nuclear_stopping": {"K on Xe": {"energy_in_the_laboratory_eV": 3893, "eV_Å²": {"r²SCAN": 987.0, "ZBL": 959.0}}, "Xe on K": {"energy_in_the_laboratory_eV": 13074, "eV_Å²": {"r²SCAN": 3320.0, "ZBL": 3220.0}}}}]}, "electronic_states": {"about": "In r²SCAN. The screening is the energy as a share of the bare nuclei's repulsion. The spin is the excess of electrons with one spin over those with the other, or 2S. Where S² is well over S(S + 1), the determinant mixes several spin states, and its spin needn't be the true ground state's. Other methods' spins are given where their lowest configuration's differs. A dipole is positive if the second atom's end is. The next configuration's energy is over the lowest's, and is given only where one that was run lies within 1 eV. It has to differ in its numbers of σ, π, δ or φ electrons, or of doubly filled orbitals.", "values": [{"distance_Å": 0.25, "screening": 0.178, "electrons": "28 σ, 29 π, 12 δ, 4 φ", "spin": 1, "S²": 0.81, "highest_filled_level_eV": -3.48, "dipole_D": 1.9, "spin_in_other_methods": {"Hartree–Fock": 3}, "starts_tried": 20}, {"distance_Å": 0.3, "screening": 0.139, "electrons": "29 σ, 31 π, 12 δ, 1 φ", "spin": 3, "S²": 3.76, "highest_filled_level_eV": -4.0, "dipole_D": 0.67, "next_configuration_eV": 0.62, "starts_tried": 15}, {"distance_Å": 0.35, "screening": 0.11, "electrons": "29 σ, 32 π, 12 δ", "spin": 1, "S²": 0.76, "highest_filled_level_eV": -4.28, "dipole_D": 1.22, "starts_tried": 11}, {"distance_Å": 0.4, "screening": 0.0884, "electrons": "29 σ, 32 π, 12 δ", "spin": 1, "S²": 0.75, "highest_filled_level_eV": -3.9, "dipole_D": -0.95, "starts_tried": 11}, {"distance_Å": 0.45, "screening": 0.0726, "electrons": "29 σ, 32 π, 12 δ", "spin": 1, "S²": 0.76, "highest_filled_level_eV": -4.38, "dipole_D": -5.01, "starts_tried": 8}, {"distance_Å": 0.5, "screening": 0.0606, "electrons": "30 σ, 31 π, 12 δ", "spin": 1, "S²": 0.76, "highest_filled_level_eV": -4.08, "dipole_D": -5.35, "starts_tried": 10}, {"distance_Å": 0.6, "screening": 0.042, "electrons": "30 σ, 31 π, 12 δ", "spin": 1, "S²": 0.76, "highest_filled_level_eV": -3.26, "dipole_D": -3.22, "starts_tried": 13}, {"distance_Å": 0.7, "screening": 0.0297, "electrons": "30 σ, 31 π, 12 δ", "spin": 1, "S²": 0.75, "highest_filled_level_eV": -3.54, "dipole_D": -1.18, "starts_tried": 11}, {"distance_Å": 0.8, "screening": 0.0221, "electrons": "30 σ, 32 π, 11 δ", "spin": 1, "S²": 0.75, "highest_filled_level_eV": -4.74, "dipole_D": -1.27, "next_configuration_eV": 0.37, "starts_tried": 10}, {"distance_Å": 0.9, "screening": 0.0169, "electrons": "30 σ, 32 π, 11 δ", "spin": 1, "S²": 0.75, "highest_filled_level_eV": -3.38, "dipole_D": -1.36, "starts_tried": 15}, {"distance_Å": 1.0, "screening": 0.0132, "electrons": "30 σ, 32 π, 11 δ", "spin": 1, "S²": 0.75, "highest_filled_level_eV": -2.3, "dipole_D": -1.27, "next_configuration_eV": 0.55, "starts_tried": 17}, {"distance_Å": 1.1, "screening": 0.0102, "electrons": "31 σ, 32 π, 10 δ", "spin": 3, "S²": 3.76, "highest_filled_level_eV": -2.96, "dipole_D": 0.57, "next_configuration_eV": 0.36, "starts_tried": 18}, {"distance_Å": 1.2, "screening": 0.0079, "electrons": "31 σ, 32 π, 10 δ", "spin": 3, "S²": 3.76, "highest_filled_level_eV": -2.77, "dipole_D": 0.1, "next_configuration_eV": 0.67, "starts_tried": 18}, {"distance_Å": 1.3, "screening": 0.00616, "electrons": "32 σ, 32 π, 9 δ", "spin": 1, "S²": 0.77, "highest_filled_level_eV": -2.89, "dipole_D": 0.25, "next_configuration_eV": 0.32, "starts_tried": 15}, {"distance_Å": 1.4, "screening": 0.00488, "electrons": "32 σ, 32 π, 9 δ", "spin": 1, "S²": 0.83, "highest_filled_level_eV": -2.31, "dipole_D": -0.52, "next_configuration_eV": 0.17, "starts_tried": 18}, {"distance_Å": 1.5, "screening": 0.00388, "electrons": "33 σ, 32 π, 8 δ", "spin": 1, "S²": 0.75, "highest_filled_level_eV": -2.5, "dipole_D": -1.78, "next_configuration_eV": 0.69, "starts_tried": 15}, {"distance_Å": 1.6, "screening": 0.00308, "electrons": "33 σ, 32 π, 8 δ", "spin": 1, "S²": 0.75, "highest_filled_level_eV": -2.55, "dipole_D": -2.23, "starts_tried": 14}, {"distance_Å": 1.8, "screening": 0.00193, "electrons": "33 σ, 32 π, 8 δ", "spin": 1, "S²": 0.75, "highest_filled_level_eV": -2.48, "dipole_D": -1.33, "starts_tried": 8}, {"distance_Å": 2.0, "screening": 0.00119, "electrons": "33 σ, 32 π, 8 δ", "spin": 1, "S²": 0.75, "highest_filled_level_eV": -2.4, "dipole_D": -0.06, "starts_tried": 8}, {"distance_Å": 2.2, "screening": 0.000714, "electrons": "33 σ, 32 π, 8 δ", "spin": 1, "S²": 0.75, "highest_filled_level_eV": -2.35, "dipole_D": 1.04, "starts_tried": 8}, {"distance_Å": 2.4, "screening": 0.00042, "electrons": "33 σ, 32 π, 8 δ", "spin": 1, "S²": 0.75, "highest_filled_level_eV": -2.32, "dipole_D": 1.87, "starts_tried": 8}, {"distance_Å": 2.6, "screening": 0.000243, "electrons": "33 σ, 32 π, 8 δ", "spin": 1, "S²": 0.75, "highest_filled_level_eV": -2.31, "dipole_D": 2.39, "starts_tried": 8}, {"distance_Å": 2.8, "screening": 0.000139, "electrons": "33 σ, 32 π, 8 δ", "spin": 1, "S²": 0.75, "highest_filled_level_eV": -2.31, "dipole_D": 2.63, "starts_tried": 8}, {"distance_Å": 3.0, "screening": 8e-05, "electrons": "33 σ, 32 π, 8 δ", "spin": 1, "S²": 0.75, "highest_filled_level_eV": -2.33, "dipole_D": 2.67, "starts_tried": 8}, {"distance_Å": 3.25, "screening": 4.1e-05, "electrons": "33 σ, 32 π, 8 δ", "spin": 1, "S²": 0.75, "highest_filled_level_eV": -2.36, "dipole_D": 2.5, "starts_tried": 8}, {"distance_Å": 3.5, "screening": 2.21e-05, "electrons": "33 σ, 32 π, 8 δ", "spin": 1, "S²": 0.75, "highest_filled_level_eV": -2.4, "dipole_D": 2.19, "starts_tried": 8}, {"distance_Å": 3.75, "screening": 1.26e-05, "electrons": "33 σ, 32 π, 8 δ", "spin": 1, "S²": 0.75, "highest_filled_level_eV": -2.44, "dipole_D": 1.81, "starts_tried": 8}]}, "convergence_with_the_basis": [{"distance_Å": 0.4, "r²SCAN_eV": {"double_zeta": 3303.7, "triple_zeta": 3264.1, "quadruple_zeta": 3256.6}, "triple_over_quadruple_in_%": 0.2}, {"distance_Å": 0.9, "r²SCAN_eV": {"double_zeta": 284.7, "triple_zeta": 277.8, "quadruple_zeta": 277.0}, "triple_over_quadruple_in_%": 0.3}, {"distance_Å": 1.6, "r²SCAN_eV": {"double_zeta": 28.84, "triple_zeta": 28.45, "quadruple_zeta": 28.33}, "triple_over_quadruple_in_%": 0.5}, {"distance_Å": 2.4, "r²SCAN_eV": {"double_zeta": 2.617, "triple_zeta": 2.587, "quadruple_zeta": 2.575}, "triple_over_quadruple_in_%": 0.4}], "against_VASP": {"about": "How close VASP's PAW files can come. These are other runs than those above: r²SCAN without spin and with Fermi smearing of 0.3 eV, for the pair and its atoms, so that both codes treat spin and occupations alike. The values are free energies. VASP had its PBE-made files, a cubic box of 11 Å and the stated cutoff. Its error is against PySCF with all electrons, and includes those of its frozen cores, its overlapping spheres, its cutoff and its box, and that of PySCF's basis. The box's reached 3.5% in tests with Cs, at 3 eV. VASP's error is given as a percentage only where the all-electron repulsion is over 3 eV. A null is a run that didn't converge or finish, as VASP's may not where its spheres overlap far.", "values": [{"distance_Å": 0.9, "all_electrons_eV": 277.9, "VASP_eV": {"K_pv and Xe at 400 eV": 274.3, "K_sv and Xe at 400 eV": null, "K_sv_GW and Xe_sv_GW at 900 eV": 299.3}, "error_in_%": {"K_pv and Xe at 400 eV": -1.3, "K_sv_GW and Xe_sv_GW at 900 eV": 7.7}}, {"distance_Å": 1.0, "all_electrons_eV": 194.8, "VASP_eV": {"K_pv and Xe at 400 eV": 200.8, "K_sv and Xe at 400 eV": 187.6, "K_sv_GW and Xe_sv_GW at 900 eV": 197.7}, "error_in_%": {"K_pv and Xe at 400 eV": 3.1, "K_sv and Xe at 400 eV": -3.7, "K_sv_GW and Xe_sv_GW at 900 eV": 1.5}}, {"distance_Å": 1.1, "all_electrons_eV": 137.8, "VASP_eV": {"K_pv and Xe at 400 eV": 146.9, "K_sv and Xe at 400 eV": 144.1, "K_sv_GW and Xe_sv_GW at 900 eV": 134.9}, "error_in_%": {"K_pv and Xe at 400 eV": 6.6, "K_sv and Xe at 400 eV": 4.6, "K_sv_GW and Xe_sv_GW at 900 eV": -2.1}}, {"distance_Å": 1.2, "all_electrons_eV": 97.7, "VASP_eV": {"K_pv and Xe at 400 eV": 107.6, "K_sv and Xe at 400 eV": 105.8, "K_sv_GW and Xe_sv_GW at 900 eV": 94.77}, "error_in_%": {"K_pv and Xe at 400 eV": 10.1, "K_sv and Xe at 400 eV": 8.3, "K_sv_GW and Xe_sv_GW at 900 eV": -3.0}}, {"distance_Å": 1.3, "all_electrons_eV": 69.91, "VASP_eV": {"K_pv and Xe at 400 eV": 79.23, "K_sv and Xe at 400 eV": 77.42, "K_sv_GW and Xe_sv_GW at 900 eV": 68.63}, "error_in_%": {"K_pv and Xe at 400 eV": 13.3, "K_sv and Xe at 400 eV": 10.7, "K_sv_GW and Xe_sv_GW at 900 eV": -1.8}}, {"distance_Å": 1.4, "all_electrons_eV": 51.26, "VASP_eV": {"K_pv and Xe at 400 eV": 58.63, "K_sv and Xe at 400 eV": 57.15, "K_sv_GW and Xe_sv_GW at 900 eV": 50.89}, "error_in_%": {"K_pv and Xe at 400 eV": 14.4, "K_sv and Xe at 400 eV": 11.5, "K_sv_GW and Xe_sv_GW at 900 eV": -0.7}}, {"distance_Å": 1.5, "all_electrons_eV": 38.13, "VASP_eV": {"K_pv and Xe at 400 eV": 43.46, "K_sv and Xe at 400 eV": 42.32, "K_sv_GW and Xe_sv_GW at 900 eV": 38.0}, "error_in_%": {"K_pv and Xe at 400 eV": 14.0, "K_sv and Xe at 400 eV": 11.0, "K_sv_GW and Xe_sv_GW at 900 eV": -0.3}}, {"distance_Å": 1.6, "all_electrons_eV": 28.45, "VASP_eV": {"K_pv and Xe at 400 eV": 32.34, "K_sv and Xe at 400 eV": 31.34, "K_sv_GW and Xe_sv_GW at 900 eV": 28.37}, "error_in_%": {"K_pv and Xe at 400 eV": 13.7, "K_sv and Xe at 400 eV": 10.2, "K_sv_GW and Xe_sv_GW at 900 eV": -0.3}}, {"distance_Å": 1.8, "all_electrons_eV": 15.84, "VASP_eV": {"K_pv and Xe at 400 eV": 18.03, "K_sv and Xe at 400 eV": 17.09, "K_sv_GW and Xe_sv_GW at 900 eV": 15.77}, "error_in_%": {"K_pv and Xe at 400 eV": 13.8, "K_sv and Xe at 400 eV": 7.9, "K_sv_GW and Xe_sv_GW at 900 eV": -0.5}}, {"distance_Å": 2.0, "all_electrons_eV": 8.755, "VASP_eV": {"K_pv and Xe at 400 eV": 9.949, "K_sv and Xe at 400 eV": 9.232, "K_sv_GW and Xe_sv_GW at 900 eV": 8.685}, "error_in_%": {"K_pv and Xe at 400 eV": 13.6, "K_sv and Xe at 400 eV": 5.5, "K_sv_GW and Xe_sv_GW at 900 eV": -0.8}}, {"distance_Å": 2.2, "all_electrons_eV": 4.763, "VASP_eV": {"K_pv and Xe at 400 eV": 5.359, "K_sv and Xe at 400 eV": 4.925, "K_sv_GW and Xe_sv_GW at 900 eV": 4.704}, "error_in_%": {"K_pv and Xe at 400 eV": 12.5, "K_sv and Xe at 400 eV": 3.4, "K_sv_GW and Xe_sv_GW at 900 eV": -1.3}}]}, "run_times": ["a free atom's levels in PySCF, in r²SCAN and then Hartree–Fock, to choose its frozen core, 2 runs (1 atoms): 3 to 4 s each on 16 vCPUs (AMD EPYC).", "all-electron runs of a free atom in PySCF: a search of its configurations in r²SCAN, and then LDA, PBE0, ωB97M-V, Hartree–Fock, MP2 and CCSD(T), 2 runs (1 atoms): 12 to 33 s each on 16 vCPUs (AMD EPYC).", "all-electron runs of the pair at each distance in PySCF: a search of its configurations in r²SCAN, and then LDA, PBE0, ωB97M-V, Hartree–Fock, MP2 and CCSD(T) (2 atoms): 2,247 s on 32 vCPUs (AMD EPYC).", "a search of the pair's configurations, in all-electron Hartree–Fock in PySCF (2 atoms): 1,195 s on 16 vCPUs (AMD EPYC).", "all-electron r²SCAN single points without spin in PySCF, of the pair and its atoms (2 atoms): 58 s on 16 vCPUs (AMD EPYC)."]}